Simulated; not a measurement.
{"fragment": "CH3CH2CH3", "formula": "C3H8", "face": "CoAl(110)", "about": "Part of a network of reactions for the thermal atomic layer deposition of CoAl on itself. The slab was cut from the crystal at rev-vdW-DF2's lattice (a = 2.839 Å), and is 6.2 Å thick, with its lowest 50% of atoms held and Al and Co outermost. It's the face that NiAl and RhAl have lowest in rev-vdW-DF2, and its surface energy is 5% above that of CoAl's own lowest, (210), at the middle of the film's range of chemical potentials. In rev-vdW-DF2's tests of this slab with Cl, CO and an adatom, a finer k-mesh than the energies' moved an energy of adsorption by up to 0.02 eV (0.8%), a wider cell (where the site was the same) by 0.006 eV (0.3%), and more held layers by 0.04 eV (1.9%), where the percentages are of those energies' mean size. The clean slab has no moment in rev-vdW-DF2, but r²SCAN+rVV10 has a magnetic state that is 41 meV an atom lower, which isn't used.", "method": "Plane-wave PAW DFT. rev-vdW-DF2 made the structures and vibrations, from starts that learned potentials proposed, and r²SCAN+rVV10, optB88-vdW and RPBE are single points on those structures. optB88-vdW is close kin to rev-vdW-DF2, so their agreement shows little, and RPBE has no dispersion, so it binds large fragments too weakly. A star marks what is adsorbed. Each fragment is alone in its cell on a clean face, where a film that grows is crowded and rough. Energies are electronic, with no zero-point energy unless they say so. The slab is Al32Co32, with its lowest 32 atoms held, in a cell of 0.91 nm² by 25 Å, with a dipole correction. Its k-mesh is 2×2 shifted for structures and 3×3 shifted for energies, which are extrapolated from a Gaussian smearing of 0.2 eV. Each energy had a search for lower electronic states. rev-vdW-DF2's also tested for a magnet, and the other methods have spin only where it found one. Free molecules and solids were relaxed in rev-vdW-DF2 too, in cells and meshes of their own, and each method has one cutoff for them and the slab. Atoms count as bonded within 1.22 times the sum of their covalent radii plus 0.1 Å, and hollows of different stacking aren't told apart. Wavenumbers are with the slab held still, so by the reduced mass the stretch of a bond to one of its atoms is too low, by up to about half where that atom is much the lighter.", "search": "The learned potential PET-MAD relaxed 112 starts, which were made by docking it at random sites. It then tried 64 changes to the lowest. Another learned potential relaxed 144 more starts. DFT relaxed 5 of the proposed structures.", "known_errors": ["Against 9 binding energies of H, O and small molecules on Ru, Rh and Ir, derived from measurements, the mean absolute error was 0.33 eV (29% of the mean size) in rev-vdW-DF2, 0.49 (43%) in r²SCAN+rVV10, 0.33 (29%) in optB88-vdW and 0.29 (25%) in RPBE. In rev-vdW-DF2, all of them were too strong. RPBE's error is mostly that of NH₃ and two alkanes, which it binds too weakly or not at all. In rev-vdW-DF2, 7 differences between them of over 0.2 eV (0.61 on average) were 25% off, and 100% had the right sign. So rev-vdW-DF2 missed our pass mark (0.2 eV and 25%, with differences under 50% off and 85% right in sign). Trends between faces are barely tested. No measured case had a halogen, a precursor or a large ligand, or was on Mo or a compound.", "A random 75 early fragments were searched again, about three times as hard and from another seed. In rev-vdW-DF2 that found a state over 0.1 eV lower (3% of a mean formation energy) in 6 of them, by at most 0.8 eV. The larger ones among them had had about 50 to 65 starts on PET-MAD, where later ones have 112."], "adsorption_energy_eV": {"reaction": "CH3CH2CH3(g) → CH3CH2CH3*", "rev-vdW-DF2": -0.36, "r²SCAN+rVV10": -0.43, "optB88-vdW": -0.41, "RPBE": 0.22, "range": "0.65 eV, 183% of their mean size (0.07 eV without RPBE)", "signs": "differ, but only by RPBE's"}, "formation_energy_eV": {"reaction": "3 CH4(g) → CH3CH2CH3* + 2 H2(g)", "rev-vdW-DF2": 0.98, "r²SCAN+rVV10": 1.08, "optB88-vdW": 0.93, "RPBE": 1.82, "range": "0.89 eV, 74% of their mean size (0.15 eV without RPBE)", "signs": "agree"}, "desorption": {"about": "Whole, by detailed balance with an ideal gas, assuming that every collision sticks with no barrier, on 15 sites a nm². It may react sooner. The adsorbate's atoms vibrate harmonically on a rigid slab, with imaginary modes and those under 50 cm⁻¹ raised to that, which understates the entropy of what is loosely bound.", "°C": [200, 300, 400], "rev-vdW-DF2_zero_point_change_on_adsorbing_eV": -0.02, "free_energy_of_adsorption_at_10_Pa_eV": {"rev-vdW-DF2": [0.72, 0.94, 1.16], "r²SCAN+rVV10": [0.66, 0.87, 1.09], "optB88-vdW": [0.67, 0.89, 1.11]}, "log10_rate_constant_per_s": {"rev-vdW-DF2": [11.8, 12.3, 12.7], "r²SCAN+rVV10": [11.1, 11.7, 12.2], "optB88-vdW": [11.2, 11.9, 12.3], "range": [0.7, 0.6, 0.5]}, "unbound_at_this_structure_or_too_weakly_bound_for_a_rate_in": ["RPBE"]}, "in_rev-vdW-DF2": {"bonded": "no bond to the slab", "bonds_to_the_slab_Å": "none, and the nearest contact is 2.00 Å", "own_bonds_Å": {"C1–C5": 1.52, "C5–C8": 1.52}, "bader_charge_e": -0.03, "bader_charges_e": {"C1": 0.02, "C5": 0.05, "C8": 0.02}, "work_function_eV": {"clean": 5.0, "with_it": 4.58}, "largest_move_of_a_slab_atom_Å": 0.05, "wavenumbers_cm-1": "27 44 50 84 109 149 234 281 369 714 862 864 902 1042 1138 1156 1192 1305 1342 1349 1367 1425 1435 1444 1448 2514 2921 2923 2941 2982 2987 2992 2994", "structure_Å": "C1 0.00 0.00 3.49; H2 0.88 -0.61 3.24; H3 -0.03 0.11 4.58; H4 0.15 1.00 3.05; C5 -1.28 -0.65 2.97; H6 -1.22 -0.69 1.84; H7 -2.15 -0.01 3.18; C8 -1.51 -2.06 3.49; H9 -0.65 -2.71 3.25; H10 -1.62 -2.06 4.59; H11 -2.41 -2.51 3.05"}, "run_times": ["a search for a fragment's poses with the learned potential PET-MAD (75 atoms): 496 s on 16 vCPUs (AMD EPYC).", "relaxations with a learned potential, and not DFT (75 atoms): 23 s on one shared H100.", "rev-vdW-DF2 relaxation of a slab, 6 runs (64 to 75 atoms): 17 to 225 s each on 16 vCPUs (AMD EPYC, Intel Xeon).", "rev-vdW-DF2 single point on a slab, with a search for lower electronic states, 3 runs (64 to 75 atoms): 11 to 304 s each on 16 vCPUs (AMD EPYC).", "r²SCAN+rVV10 single point on a slab, with a search for lower electronic states, 2 runs (64 to 75 atoms): 66 to 110 s each on 16 vCPUs (AMD EPYC).", "optB88-vdW single point on a slab, with a search for lower electronic states, 2 runs (64 to 75 atoms): 23 to 120 s each on 16 vCPUs (AMD EPYC, Intel Xeon).", "RPBE single point on a slab, with a search for lower electronic states, 2 runs (64 to 75 atoms): 18 to 33 s each on 16 vCPUs (AMD EPYC).", "rev-vdW-DF2 force constants of an adsorbate by finite differences in the DFT code, 2 runs (75 atoms): 416 to 475 s each on 16 vCPUs (AMD EPYC)."]}